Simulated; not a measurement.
{"formula": "Y4Mg3Au10", "space_group": "Cmce", "property": "electric field gradients and quadrupole couplings", "method": {"name": "r²SCAN", "program": "dft", "known_error": "These runs use's own PAW data, which differ from the ground state's."}, "notes": ["The gradients are for atoms at rest. Vzz is the tensor's principal value of largest size. A coupling is the size of eQVzz/h, for the isotope's tabulated quadrupole moment Q (Stone, IAEA, INDC(NDS)-0833, 2021). A site's number counts its element's sites in the structure's order.", "Spin–orbit coupling is left out, which can move the gradients at and beside Au. In our tests it moved some heavy elements' by next to nothing, and Bi's in Bi₂Se₃ by over half."], "caution": "Some of these results are doubtful; see the notes after them.", "values": {"sites": {"Y1": {"Vzz_1e21_V_per_m2": 3.21, "asymmetry": 0.78}, "Y2": {"Vzz_1e21_V_per_m2": -2.53, "asymmetry": 0.19}, "Mg1": {"Vzz_1e21_V_per_m2": -1.03, "asymmetry": 0.2, "isotope": "25Mg", "quadrupole_coupling_size_MHz": 4.95, "highest_NQR_line_MHz": 1.47}, "Mg2": {"Vzz_1e21_V_per_m2": -0.25, "asymmetry": 0.8, "isotope": "25Mg", "quadrupole_coupling_size_MHz": 1.18, "highest_NQR_line_MHz": 0.323}, "Au1": {"Vzz_1e21_V_per_m2": 8.56, "asymmetry": 0.24, "Vzz_axis": "along its bonds to Au and Y", "isotope": "197Au", "quadrupole_coupling_size_MHz": 113, "highest_NQR_line_MHz": 57.1}, "Au2": {"Vzz_1e21_V_per_m2": -8.99, "asymmetry": 0.55, "Vzz_axis": "at 89° to its shortest bond (to Mg)", "isotope": "197Au", "quadrupole_coupling_size_MHz": 119, "highest_NQR_line_MHz": 62.4}, "Au3": {"Vzz_1e21_V_per_m2": -12.3, "asymmetry": 0.63, "Vzz_axis": "towards a neighbouring Mg", "isotope": "197Au", "quadrupole_coupling_size_MHz": 162, "highest_NQR_line_MHz": 86.3}}}, "structure": {"cell": {"a": 13.684, "b": 9.994, "c": 10.025}, "sites": [["Y", "8d", 0.3028, 0, 0], ["Y", "8f", 0, 0.1971, 0.2998], ["Mg", "4a", 0, 0, 0], ["Mg", "8e", 0.25, 0.2394, 0.25], ["Au", "8f", 0, 0.0985, 0.5979], ["Au", "16g", 0.1418, 0.0175, 0.7943], ["Au", "16g", 0.1418, 0.2064, 0.0143]], "relaxed_in": "r²SCAN", "starting_structure": "a calculated one from the Materials Cloud three-dimensional crystals database, as copied in the data set Massive Atomic Diversity"}, "ground_state": {"method": "r²SCAN", "program": "dft", "energy_above_hull_meV_per_atom": 0, "magnetic_order": "none"}, "notes_on_the_results": {"notes": ["At Au1, a coarser mesh of k-points changes the gradient by 10%.", "At Au2, a coarser mesh of k-points changes the gradient by 5%.", "By Löwdin's projections in the DFT code, Au1's d orbitals hold 9.64 electrons, and dxy + dx²−y² − (dxz + dyz)/2 − dz² is +0.01, with z along the axis of Vzz; Au2's d orbitals hold 9.71 electrons, and dxy + dx²−y² − (dxz + dyz)/2 − dz² is −0.01, with z along the axis of Vzz; Au3's d orbitals hold 9.71 electrons, and dxy + dx²−y² − (dxz + dyz)/2 − dz² is −0.01, with z along the axis of Vzz. These counts move charge from anions to cations, so they compare only between sites with like neighbours, and to about 0.03 electron. A positive imbalance makes Vzz more positive, but uneven p orbitals, which aren't counted, often outweigh it.", "The gradient at Au1, Au2 and Au3 is less sure than the known error says. Those of linear gold(I) were 11 to 38% too small, and those of square-planar gold(III) up to 1.9 mm/s off, most of all where the measured one is near zero.", "At Y1, Y2, Mg1 and Mg2, a coarser mesh of k-points may change the gradient by up to a quarter, or by 0.04 × 10²¹ V/m² where it is small."]}, "run_times": {"this_property": ["r²SCAN single point with electric field gradients (34 atoms, 144 k-points): 52 s on 16 vCPUs (Intel Xeon).", "r²SCAN single point with electric field gradients on a coarser k-mesh as a check (34 atoms, 72 k-points): 70 s on 4 vCPUs (Intel Xeon).", "r²SCAN single point (34 atoms, 128 k-points): 38 s on 16 vCPUs (AMD EPYC).", "Together these used 29 vCPU-minutes."]}}